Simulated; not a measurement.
{"formula": "CrN", "space_group": "Pmmn", "property": "relaxed structure and ground state", "method": {"name": "vdW-DF-cx", "program": "VASP 6.6.1", "in_general": "The crystal is relaxed with density functional theory in VASP, a plane-wave PAW code, using vdW-DF-cx, a nonlocal van der Waals functional, with spin. DFT starts from a learned potential's guess (PET-MAD or PET-OMat) where that lies near the starting structure, and from the starting structure too where the guess goes far. A few collinear magnetic orders are tried wherever a moment survives, and the relaxation keeps the starting symmetry unless such an order lowers it. All this is at 0 K, for perfectly ordered crystals, without zero-point energy, spin–orbit coupling or a Hubbard U. VASP gives the energies, forces and stresses, and our own optimiser moves the atoms and the cell, with the stress corrected for the finite cutoff.", "caveats": ["This functional's exchange is a GGA's, which makes a magnetic insulator's gap far too narrow, or closes it. In our test rev-vdW-DF2 gave NiCl₂ 1.0 eV, where HSE06 gave 4.2."]}, "notes": ["This functional's exchange is a GGA's, which makes a magnetic insulator's gap far too narrow, or closes it. In our test rev-vdW-DF2 gave NiCl₂ 1.0 eV, where HSE06 gave 4.2."], "structure": {"origin_choice": 2, "cell": {"a": 2.975, "b": 4.038, "c": 2.823}, "sites": [["Cr", "2a", 0.25, 0.25, 0.2018], ["N", "2b", 0.25, 0.75, 0.2892]], "relaxed_in": "vdW-DF-cx", "starting_structure": "a measured one from the Crystallography Open Database", "before_relaxation": {"space_group": "Fm-3m", "cell": {"a": 4.148}, "sites": [["Cr", "4a", 0, 0, 0], ["N", "4b", 0.5, 0.5, 0.5]]}}, "values": {"volume_Å3_per_atom": 8.48, "density_g_per_cm3": 6.46, "formation_energy_eV_per_atom": -0.653, "band_gap_eV": 0.0, "magnetic_order": "antiferromagnetic", "net_spin_moment_μB_per_formula_unit": 0.0, "largest_atomic_spin_moment_μB": 1.96}, "measured": ["Measured at an unlisted temperature, in space group Fm-3m: a = 4.148 Å (Nolze et al., Mineralogical Magazine, 2006; COD 9016422). The relaxed volume is 5.0% smaller. The relaxed crystal is less symmetric than the measured one: its cell's shape differs by strains of up to 3.1%, and its atoms are displaced by up to 0.14 Å. The measured crystal has half as many atoms in its primitive cell."], "notes_on_the_results": {"notes": ["Relaxed CrN: space group Pmmn, 4 atoms in the primitive cell, 8.48 Å³ per atom, 6.46 g/cm³", "The crystal began in space group Fm-3m with 2 atoms in the primitive cell, and lost some of that symmetry.", "Neighbours: Cr has 6 N (4 at 2.03 and 2 at 2.07 Å) and 12 Cr at 2.75 to 3.02 Å [CrN₆ octahedron, angles 85 to 95°]. N has 6 Cr (4 at 2.03 and 2 at 2.07 Å).", "Formation energy: −0.653 eV per atom, from antiferromagnetic bcc Cr (space group Im-3m) and N₂ molecules.", "Magnetism: antiferromagnetic, with no net moment. Spins are opposed in all of the Cr–Cr pairs at 2.75 Å and in all at 2.82 Å. The spins form (001) layers 1.1 to 1.7 Å apart, two up and two down. In the usual cubic axes of the undistorted crystal, they are (110) layers. The pairs that N bridges at over 140° are Cr–N–Cr at 4.04 Å (166°), all parallel; and Cr–N–Cr at 4.10 Å (179°), all opposed. The moments within atomic spheres, whose radii are about 0.4 of each atom's shortest bond and so grow with it, are Cr ±1.96 μB.", "This is the lowest state found from 19 collinear starts. On the structure relaxed from parallel spins, rougher runs with fewer k-points give the states these energies in meV per Cr, by the share of Cr–Cr pairs that are opposed: 2/3 at 2.89 Å and 1/3 at 4.09 Å, −203; 2/3 at 2.89 Å and none at 4.09 Å, −164; 7/12 at 2.89 Å and half at 4.09 Å, −157; this order (half at 2.89 Å and 2/3 at 4.09 Å), −155; half at 2.89 Å and all at 4.09 Å, −141; parallel, 0. With each relaxed and with the full k-points, this state lies 272 meV per Cr below parallel spins. The order that is lowest in the list ends 67 meV per Cr above this one. The list leaves out further states, from −90 up.", "Band gap (vdW-DF-cx): none, as the valence and conduction bands overlap, by at least 0.52 eV. The density of states at the Fermi level, averaged over about 0.1 eV, is 0.22 per eV per atom."]}, "run_times": {"this_calculation": ["VASP, vdW-DF-cx single point, 28 runs: from 11 s (2 atoms, 7×7×7 k-mesh, spin-polarised, light settings) to 6.0 min (8 atoms, 2,000 k-points, spin-polarised) on 16 vCPUs, summing to 27 min.", "The learned potential PET-OMat, finite-difference Hessian to precondition DFT's relaxation, 8 runs: from 8 s (2 atoms) to 10 s (8 atoms) on 4 vCPUs (AMD EPYC), summing to 68 s.", "VASP, vdW-DF-cx relaxation, 8 runs (spin-polarised): from 51 s (2 atoms, 14×14×14 k-mesh, 3 steps) to 15 min (8 atoms, 2,000 k-points, 3 steps) on 16 vCPUs (AMD EPYC), summing to 42 min.", "VASP, vdW-DF-cx single point with band energies (8 atoms, 2,000 k-points, bands at 1,230 k-points, spin-polarised): 12 min on 16 vCPUs (AMD EPYC).", "Together these used 22 vCPU-hours."]}}